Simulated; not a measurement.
{"formula": "CeHO", "space_group": "R-3m", "property": "refractive index and optical absorption", "method": {"name": "r²SCAN by independent particles, moved to HSE06's gap, without excitons, local fields, phonons or spin–orbit coupling", "program": "dft", "known_error": "We have no test on magnets, and in our tests on 54 other crystals with direct gaps over 1.2 eV, it missed the refractive index measured below the gap by 3% on average."}, "notes": ["Spin–orbit coupling, which is left out, splits a partly filled f shell, and may change the gap and this spectrum markedly.", "The onsets share the error of HSE06's gap. We have no test on such magnets, and in our tests on 44 magnetic insulators of 3d metals HSE06 missed the measured gap by 0.7 eV on average.", "The remaining notes are on the crystal's structure and ground state.", "r²SCAN leaves the 4f electron of trivalent Ce at the Fermi level, which can make an insulator a metal. A partly filled 4f shell has several states in r²SCAN, and a calculation can end in one that is up to 0.1 eV per atom above the lowest.", "Beside the open 4f shell of trivalent Ce, Eu or Yb, the gap in r²SCAN usually opens at the 4f levels, and was 4 to 8 times too narrow in our tests on five oxides.", "r²SCAN can choose the wrong magnetic order, or give one to a crystal that really has none."], "caution": "Some of these results are doubtful; see the notes after them.", "structure": {"cell": {"a": 3.966, "c": 19.704}, "sites": [["Ce", "6c", 0, 0, 0.2433], ["O", "6c", 0, 0, 0.1207], ["H", "6c", 0, 0, 0.37]], "relaxed_in": "r²SCAN", "starting_structure": "a calculated one, made by putting other elements into a structure from the Materials Project or the Crystallography Open Database and relaxing it with the learned potential PET-OMat"}, "values": {"refractive_index_at_long_wavelengths": 2.19, "electronic_permittivity": 4.8, "refractive_index_at_589_nm": 2.46, "refractive_index_at_589_nm_by_polarisation": {"across c": 2.43, "along c": 2.53}, "birefringence_at_long_wavelengths": 0.044, "birefringence_at_589_nm": 0.122, "abbe_number": null, "onset_of_direct_absorption_at_1_per_μm_eV": 2.52, "onset_above_band_gap_eV": 0.03, "onset_of_direct_absorption_at_10_per_μm_eV": 2.55, "direct_absorption_at_589_nm_per_μm": 0, "efficiency_of_an_ideal_solar_cell_0.5_μm_thick_by_direct_absorption_percent": 12.1}, "ground_state": {"method": "r²SCAN", "program": "dft", "energy_above_hull_meV_per_atom": 18, "magnetic_order": "antiferromagnetic", "kind_of_order_is_decided_in_this_method": false}, "notes_on_the_results": {"notes": ["Every transition is moved up by 2.07 eV, which makes the least direct gap 2.52 eV, as in HSE06. The band gap in HSE06 is 2.49 eV, and without phonons nothing is absorbed between the two.", "The transition across r²SCAN's least direct gap is weak: its Kane energy 2|p|²/m is 0.07 eV, as a mean over polarisations (0.09 across c and 0.03 along c). That is summed over the 2 transitions within about 0.03 eV of the lowest. No transition at that point up to 3.0 eV higher has a mean Kane energy of 1 eV. But absorption is strong just above that gap, so the transition across the least direct gap doesn't describe the edge.", "The polarisations' onsets lie close together: their spread, from where one reaches 1 per μm to where all do, is 0.01 eV.", "Up to 10 eV, the mean ε₂, smoothed by 0.1 eV, has peaks of 6.1 at 2.7 eV, 0.78 at 4.4 eV, 3.9 at 6.6 eV and 4.3 at 8.1 eV.", "The mean index rises by 1.1942 from 656 to 486 nm, for an Abbe number of 1.2, which doesn't count, since the crystal absorbs at or near those wavelengths.", "Sunlight (AM1.5G) offers 6.3 mA/cm² above the band gap of 2.49 eV, of which a film 500 nm thick on a mirror, with no reflection at its front, absorbs 6.0. With only the radiative loss of a perfect absorber with that gap, a film's efficiency would be 12.1%. That is as uncertain as the absorption near the edge.", "The shift exceeds the gap that it corrects, so the strength of the absorption near the edge is uncertain. Where that absorption is strong, the index is uncertain too, even at long wavelengths. In a magnet one shift for all transitions is crude, and those within an ion's own shell, which colour many such crystals, are missing. Its magnetic order, with its orbitals, has less symmetry than the given structure, and so adds to any difference between polarisations. Domains, or warmth, would average that part out. r²SCAN misplaces the f levels of Ce, so the transitions from or to them are unreliable.", "The order of its spins splits polarisations that the given structure makes alike, so the spread of the onsets is unsure, and the birefringence may owe something to that order.", "The remaining notes are on the crystal's structure and ground state.", "The crystal lies 18 meV per atom above another structure of this formula, one built by analogy with a form of NdOH, in space group P4/nmm.", "The magnetic order is undecided, since the states that were compared may fill their orbitals differently.", "In its magnetic order, a distortion strains the crystal by up to 0.9% and shifts atoms by up to 0.02 Å, which is averaged out in the structure that is given."]}, "run_times": {"this_property": ["HSE06 single point with band energies (12 atoms, 48 k-points, bands at 6 k-points, spin-polarised): 11 min on 16 vCPUs (AMD EPYC).", "r²SCAN single point with independent-particle optics, 2 runs (12 atoms, 256 k-points, spin-polarised): 76 s (1 k-point for the optics, 63 empty bands) and 5.1 min (86 empty bands, k·p interpolation between the k-points) on 16 vCPUs (AMD EPYC).", "Together these used 4.6 vCPU-hours."]}}